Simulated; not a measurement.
{"formula": "CuGeAsS", "space_group": "R3m", "property": "point defect", "of": {"defect": "As vacancy"}, "method": {"name": "r²SCAN supercell at one k-point, searched from several starting structures in PBEsol, corrected for its size, and set against HSE06's band edges", "program": "VASP 6.6.1, with our DFT code for the band edges and the permittivity, and pydefect 0.10.1 for the correction", "known_error": "Seven anion vacancies' levels were 0.6 eV from measured ones on average; formation energies were 0.5 eV off for Schottky and Frenkel pairs, nearly all in halides, and a like calculation of neutral oxygen vacancies was 0.8 eV off; those tests had no host whose gap r²SCAN closes."}, "notes": ["Charges from +3 to −3 were calculated, in a supercell of 48 atoms whose images lie 10.2 Å apart. There, at one mean-value k-point, away from Γ, VASP relaxed 16 defect structures with PBEsol, and then, with r²SCAN, the best at each charge that the defect held. A relaxation stops, often at its first step in the second functional, once it is predicted to gain under 4 meV more in the first or 8 meV in the second, and that gain is counted. One that runs out of steps may have up to 50 meV left. The size correction (after Kumagai and Oba) uses a static permittivity of 11.7 to 11.8 by axis, from our DFT code's perturbation theory with r²SCAN. That functional gives this crystal next to no gap, so the permittivity is a rough one, from a coarse k-mesh that avoids the points of high symmetry, and with the response to a field in HSE06.", "The remaining notes are on the crystal's structure and ground state.", "r²SCAN puts Cu's and Ag's filled d levels too high, so such a compound's gap is typically 0.6 to 1.1 eV too narrow, and can close."], "caution": "Some of these results are doubtful; see the notes after them.", "structure": {"cell": {"a": 3.843, "c": 18.811}, "sites": [["Cu", "3a", 0, 0, 0], ["Ge", "3a", 0, 0, 0.4823], ["As", "3a", 0, 0, 0.8728], ["S", "3a", 0, 0, 0.3642]], "relaxed_in": "r²SCAN", "starting_structure": "a calculated one from the Alexandria database"}, "values": {"host_band_gap_eV": 0.39, "stable_charges": [-2, -3], "further_charges_may_be_stable": true, "transition_levels": [{"charges": "-2/-3", "above_valence_band_eV": null, "below_conduction_band_eV": null}], "formation_energy_with_fermi_level_at_valence_band_top_eV": {"-2": null, "-3": 3.1}, "formation_energy_with_fermi_level_in_mid_gap_eV": null, "growth_for_these_energies": {"favours_the_defect": "most", "chemical_potentials_from_elements_at_0_K_eV": {"As": -0.2}, "in_equilibrium_with": ["elemental Cu", "elemental Ge", "solid Cu₃GeS₄ from Alexandria"]}, "opposite_growth": {"chemical_potentials_from_elements_at_0_K_eV": {"As": 0.0}, "in_equilibrium_with": ["elemental As"], "adds_to_formation_energy_eV": 0.2}}, "ground_state": {"method": "r²SCAN", "program": "our DFT code", "energy_above_hull_meV_per_atom": 0, "magnetic_order": "none"}, "notes_on_the_results": {"notes": ["Aligned by the mean electrostatic potential, HSE06's valence-band top lies 0.51 eV below r²SCAN's, and its conduction-band bottom 0.10 eV below r²SCAN's, whose bands overlap by 0.02 eV with the supercell's settings. Since its bands meet or nearly do, r²SCAN's edges needn't be the same states as HSE06's, so whatever rests on them is rough. Unless it is said below, a deep level stays put while those edges move, so its depth changes by that edge's shift.", "The level (−2/−3) isn't settled: at a charge of −2, no state was found that holds its hole, but with a calculated band mass of 0.77 free-electron masses that would be bound too tightly for a hydrogen-like model. It isn't known whether the defect can turn positive.", "At a charge of −3, its nearest Cu (at first 2.39 Å away) moves about 0.4 Å outwards, and its 3 nearest Ge (at first 2.47 Å away) move about 0.45 Å inwards.", "These further numbers aren't settled. With a calculated band mass of 0.77 free-electron masses, a hydrogen-like model would bind the hole at a charge of −2 by roughly 0.68 eV, though it doesn't hold for so tight an orbit.", "With the Fermi level at the valence-band top, S on As's site and a distant vacancy of S together cost 0.7 eV less, so there this vacancy may turn into such a pair. The charge +1 would be stable if its energy weren't taken to move with the valence-band top from r²SCAN to HSE06. In our runs HSE06 gave about two thirds of such defects a positive charge, so any level near that band may be wrong, and +1 may be stable. Whether a charge more positive than −2 is stable isn't known, since that turns on an energy that this method can't give.", "These numbers aren't settled, and are only for information. With the Fermi level at the valence-band top, the formation energy came out at 3.62 eV at a charge of +1, 2.53 eV or less at 0, 2.60 eV or less at −1 and 2.85 eV or less at −2. A bound isn't a run's energy, but that of the next charge with a weakly bound carrier added. In mid-gap the formation energy came out at 2.41 eV or less.", "The size correction reaches 1.8 eV, so the energy at a charge of −3 is less sure. With so narrow a gap in r²SCAN the bands are far from parabolic, so the band mass is rough, and so is a shallow level's depth."]}, "run_times": {"this_property": ["Our DFT code, r²SCAN single point, 2 runs (4 atoms): 3 s (108 k-points) and 12 s (2,916 k-points) on 4 vCPUs (AMD EPYC).", "Our DFT code, HSE06 single point with band energies, 3 runs (4 atoms, 196 k-points): from 29 s to 47 s (both of those: bands at 3 k-points) on 16 vCPUs (AMD EPYC), summing to 1.9 min.", "Our DFT code, HSE06 single point (4 atoms, 196 k-points): 29 s on 16 vCPUs (AMD EPYC).", "Our DFT code, r²SCAN single point with band energies (4 atoms, 256 k-points, bands at 4 k-points): 7 s on 4 vCPUs (AMD EPYC).", "Our DFT code, r²SCAN DFPT permittivity and Born charges with their ground state, stopped by an error (4 atoms, 108 k-points): 5 s on 16 vCPUs (AMD EPYC).", "Our DFT code, HSE06 DFPT permittivity and Born charges with their ground state (4 atoms, 108 k-points): 8.4 min on 16 vCPUs (AMD EPYC).", "Our DFT code, r²SCAN DFPT Γ-point phonons with their ground state (4 atoms, 108 k-points): 3.8 min on 4 vCPUs (AMD EPYC).", "pydefect, finite-size charge corrections, 16 runs: 2 s each on 4 vCPUs, summing to 32 s.", "Its runs, timed or not, include those on the perfect crystal, and any on an element, but not those behind its hull of competing phases."]}}